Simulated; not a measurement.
{"fragment": "H2", "formula": "H2", "covered_by": "Cl*, 14 in the cell, or 8.9 a nm²", "face": "IrSi(011)", "about": "Part of a network of reactions for the thermal atomic layer deposition of IrSi on itself. The slab was cut from the crystal at rev-vdW-DF2's lattice (a = 5.556, b = 3.295, c = 6.265 Å), and is 7.4 Å thick, with its lowest 50% of atoms held and Si outermost. In rev-vdW-DF2 it had the lowest surface energy, by only 1 to 3%, of 38 endings of 9 low-index faces that aren't polar, each in its smallest cell, at chemical potentials midway between those of the film's equilibria with its two neighbouring solids. In rev-vdW-DF2's tests of this slab with Cl, CO and an adatom, a finer k-mesh than the energies' moved an energy of adsorption by up to 0.03 eV (1.6%), and more held layers by 0.07 eV (4.1%), where the percentages are of those energies' mean size.", "method": "Plane-wave PAW DFT in our DFT code. rev-vdW-DF2 made the structures and vibrations, from starts that learned potentials proposed, and r²SCAN+rVV10, optB88-vdW and RPBE are single points on those structures. optB88-vdW is close kin to rev-vdW-DF2, so their agreement shows little. RPBE has no dispersion, so it binds large fragments too weakly, to the slab and to each other. A star marks what is adsorbed. Energies are electronic, with no zero-point energy unless they say so. PET-MAD ran with D3 dispersion. The slab is Ir48Si48, with its lowest 48 atoms held, in a cell of 1.57 nm² by 25 Å, with a dipole correction. Its k-mesh is 2×2 shifted for structures and 2×2 shifted for energies, which are extrapolated from a Gaussian smearing of 0.2 eV. Each energy had a search for lower electronic states. rev-vdW-DF2's also tested for a magnet, and the other methods have spin only where it found one. In a bond or a structure the slab's atoms are marked (s) and the layer's (l), and z is from the slab's highest atom under the layer alone. Atoms count as bonded within 1.22 times the sum of their covalent radii plus 0.1 Å, and hollows of different stacking aren't told apart. Wavenumbers are with the slab held still, so by the reduced mass the stretch of a bond to one of its atoms is too low, by up to about half where that atom is much the lighter. The layer is held still too, so the stretch of a heavy atom's bond to one of its light atoms can be several times too low. The layer's copies are spectators, and whatever the equation names is added to them. Every structure has that same count, which stay whole on the slab but are arranged anew, and its energy is taken against the layer alone, as its own search arranged it, which needn't be the lowest way. What is added can squeeze the spectators into the rest of a small cell, which can cost more than on a wide face at this coverage. Only a metal atom that is added, bare or in a complex, may bond to spectators, and not if one of its ligands is their like. Any other bond to one counts as another species, and so as another step. Whether such a layer would form, or last at a process's temperature, isn't tested here.", "the_layer_alone_in_rev-vdW-DF2": {"copies_by_their_bonds": {"Cl to 1 Si": 8, "Cl to 2 Ir": 6}}, "known_errors": ["Against 9 binding energies of H, O and small molecules on Ru, Rh and Ir, derived from measurements, the mean absolute error was 0.33 eV (29% of the mean size) in rev-vdW-DF2, 0.49 (43%) in r²SCAN+rVV10, 0.33 (29%) in optB88-vdW and 0.29 (25%) in RPBE. In rev-vdW-DF2, all of them were too strong. RPBE's error is mostly that of NH₃ and two alkanes, which it binds too weakly or not at all. In rev-vdW-DF2, 7 differences between them of over 0.2 eV (0.61 on average) were 25% off, and 100% had the right sign. So rev-vdW-DF2 missed our pass mark (0.2 eV and 25%, with differences under 50% off and 85% right in sign). Trends between faces are barely tested. No measured case had a halogen, a precursor or a large ligand, or was on Mo or a compound.", "That check is of clean faces. Among spectators only two values were checked, water's binding among O on Ru and CO's barrier to burning among O on Rh (with 0.44 of a layer, against the measured 0.5), and the mean absolute error was 0.18 eV (20% of the mean size) in rev-vdW-DF2, 0.33 (37%) in r²SCAN+rVV10, 0.18 (21%) in optB88-vdW and 0.27 (30%) in RPBE. These are too few for a pass.", "A lower arrangement may exist. A fragment that is no step's reactant has seldom had such a start.", "Of 161 random states and tops on covered faces, a search twice as long from another seed found one lower by over 0.1 eV for 29 (18%), by 1.12 eV at most, and only a higher one for 25. It found one for 1 of the 2 that had none.", "In 14 random cases with no spin in the narrower cells, VASP's r²SCAN+rVV10 gave the saddles' heights over their two ends within 0.008 eV of this program's on average (1.0% of their mean size), and 0.04 eV at worst."], "search": "The learned potential PET-MAD relaxed 56 starts, and then 32 changes to the lowest. The starts brought the free molecule down onto the layer or into a hole in it, or took its poses from the clean face, so a lower form may lie behind a barrier. Some were set aside, as it left the surface (17 starts); it broke up (1 start). Another learned potential relaxed the lowest again. DFT relaxed 4 of the proposed structures.", "reaction": "H2(g) → H2*", "its_energy_eV": {"covered": {"rev-vdW-DF2": -0.11, "r²SCAN+rVV10": -0.26, "optB88-vdW": 0.0, "RPBE": 0.22, "range": "0.48 eV, 325% of their mean size (0.26 eV without RPBE)", "signs": "differ, but only by RPBE's"}, "clean": {"rev-vdW-DF2": -0.06, "r²SCAN+rVV10": -0.07, "optB88-vdW": -0.07, "RPBE": 0.02}}, "rise_from_the_clean_face_eV": {"rev-vdW-DF2": -0.06, "r²SCAN+rVV10": -0.19, "optB88-vdW": 0.06, "RPBE": 0.2, "range": "0.39 eV, 306% of their mean size (0.25 eV without RPBE)", "signs": "differ"}, "entrance": "PET-MAD pressed the molecule through the layer onto the slab and lifted it off in several ways, and DFT relaxed only the highest point of the lowest one or two, with the height of its centre held and springs that keep its bonds from stretching far, which can raise it. A point whose layer then moved by over 0.8 Å is passed over, so the easiest way in may be lower. It lay 2.7 Å from the slab, and at 0.05 eV against the free molecule in rev-vdW-DF2. So no clear barrier over the gas was seen, but the potential may hide one further in.", "in_rev-vdW-DF2": {"bonded": "H to 1 Ir (×2)", "bonded_on_the_clean_face": "no bond to the slab", "bonds_to_the_slab_Å": {"H1–Ir(s)": [1.81], "H2–Ir(s)": [1.81]}, "own_bonds_Å": {"H1–H2": 0.87}, "bader_charge_e": 0.06, "bader_charges_e": {"H1": 0.03, "H2": 0.03}, "work_function_eV": {"the_layer_alone": 5.97, "with_it": 5.93}, "wavenumbers_cm-1": "250 450 498 797 1474 2786", "to_the_nearest_spectators_Å": ["H1–Cl(l) 2.62", "H2–Cl(l) 2.97", "H1–Cl(l) 3.06"], "structure_Å": "H1 0.00 0.00 0.98; H2 -0.49 0.65 0.69; Ir(s) 0.48 0.15 -0.76; Cl(l) 0.99 -2.18 2.04; Cl(l) -3.19 0.68 1.92; Cl(l) 2.63 1.11 2.08"}, "notes": ["H2* is bound differently on the clean face (no bond to the slab), so the two faces' values are of unlike states."], "run_times": ["a search for a fragment's layers with the learned potential PET-MAD (120 atoms): 4,595 s on 16 vCPUs (AMD EPYC).", "anneals by molecular dynamics, and relaxations with a learned potential, and not DFT (110 atoms): 106 s on one shared H100.", "relaxations with a learned potential, and not DFT, 2 runs (110 to 112 atoms): 1 s each on one shared H100.", "rev-vdW-DF2 relaxation of a slab in our DFT code, 9 runs (110 to 112 atoms): 74 to 262 s each on 16 vCPUs (AMD EPYC, Intel Xeon).", "rev-vdW-DF2 single point on a slab in our DFT code, with a search for lower electronic states, 7 runs (110 to 112 atoms): 48 to 576 s each on 16 vCPUs (AMD EPYC, Intel Xeon).", "a search for a fragment's poses with the learned potential PET-MAD (98 atoms): 167 s on 16 vCPUs (AMD EPYC).", "a search for a fragment's poses among spectators with the learned potential PET-MAD (112 atoms): 705 s on 16 vCPUs (Intel Xeon).", "r²SCAN+rVV10 single point on a slab in our DFT code, with a search for lower electronic states, 4 runs (110 to 112 atoms): 125 to 424 s each on 16 vCPUs (AMD EPYC, Intel Xeon).", "optB88-vdW single point on a slab in our DFT code, with a search for lower electronic states, 4 runs (110 to 112 atoms): 41 to 128 s each on 16 vCPUs (AMD EPYC, Intel Xeon).", "RPBE single point on a slab in our DFT code, with a search for lower electronic states, 4 runs (110 to 112 atoms): 27 to 52 s each on 16 vCPUs (AMD EPYC, Intel Xeon).", "rev-vdW-DF2 force constants of an adsorbate by finite differences in our DFT code (112 atoms): 262 s on 16 vCPUs (AMD EPYC).", "rev-vdW-DF2 relaxation with a molecule's height held in our DFT code, with the learned potential PET-MAD choosing the steps, 2 runs (112 atoms): 95 to 99 s each on 16 vCPUs (AMD EPYC)."]}